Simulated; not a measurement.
{"material": "amorphous Hf₉₂Zr₈ oxide", "family": "amorphous high-κ oxides", "design": {"base": "Hf", "second": "Zr", "second_percent": 8, "third": null, "third_percent": 0, "fourth": null, "fourth_percent": 0, "nitrogen": 0}, "nominal_atomic_percent": {"Hf": 30.67, "O": 66.67, "Zr": 2.67}, "method": "The learned potential PET-MAD-S 1.6 cooled 6 melts of about 100 atoms (starting temperature 4300 to 4500 K) at 95 to 290 K/ps, with its pressure corrected to DFT's, to 45% of their starting temperature, and then to 300 K in a few ps. r²SCAN+rVV10 then relaxed each glass's atoms and volume at 0 K. Springs kept the hot anions from pairing. So fast a quench leaves more disorder than a real glass has, and the composition may really crystallise or unmix. VASP then calculated the cells in r²SCAN+rVV10 at one k-point, without spin. A cell counts as relaxed if no force is over 0.15 eV/Å. A learned potential proposes how the ions follow a strain or a field, and directions in which it slides are pinned. That can leave one cell's modulus a fifth too high. The moduli are Voigt's averages, an upper bound. Neighbours are counted within 1.32 times the cation's usual distance to its three nearest anions, and their means are over the cations. The mean bond length averages each kind of bond's median. The formation energy is from the elements' crystals and molecules, whose runs had their own cutoff and k-meshes, with no correction. The electrons' responses are plain r²SCAN's. The spectrum is of independent electrons on a finer mesh, with the empty bands raised by HSE06's shift. Tauc's line is fitted where α is 30,000 to 200,000 per cm, and no gap is given where it ends well below the cells' lowest transitions. The index is at 633 nm, from ε∞ in a finite field, with that spectrum's dispersion.", "check_against_measurements": {"summary": "Against measurements on dense films and bulk glasses of oxides and oxynitrides, this method's mean error, and its root-mean-square error in a change, were: density 1% low and 5% (45 cases); Young's modulus 18% low and 21% (29 cases); index 1% high and 3% (34 cases); dielectric constant κ 3% low and 37% (76 cases); Tauc gap 13% low and 23% (31 cases, and 1 with no value). Over amorphous materials of all sorts, they were 1% high and 2% for 50 bond lengths, and 1% high and 13% for 53 coordination numbers. No formation energy or thermal conductivity was compared.", "properties": {"density": {"bar": "met", "least_change_taken_as_resolved": "12%"}, "Young's modulus": {"bar": "missed, with an error in a change of 21% (23% among films), against a bar of 11% and 64% for predicting no change", "least_change_taken_as_resolved": "26%"}, "refractive index": {"bar": "missed, with an error in a change of 4.1% among films, against a bar of 3.5% and 19% for predicting no change", "least_change_taken_as_resolved": "7%"}, "dielectric constant κ": {"bar": "missed, with an error in a change of 37% (45% among films), against a bar of 15% and 90% for predicting no change", "least_change_taken_as_resolved": "57%"}, "Tauc gap": {"bar": "missed, with an error in a change of 23%, against a bar of 9% and 39% for predicting no change", "least_change_taken_as_resolved": "26%"}, "mean bond length": {"bar": "missed, with an error in a change of 2.7% among films, against a bar of 2% and 22% for predicting no change", "least_change_taken_as_resolved": "4%"}, "mean coordination number": {"bar": "missed, with an error in a change of 13% (15% among films), against a bar of 10% and 69% for predicting no change", "least_change_taken_as_resolved": "17%"}}}, "density_g_per_cm3": {"mean": 9.168, "standard_error": 0.02, "cells": 6}, "youngs_modulus_gpa": {"mean": 144.52, "standard_error": 3.647, "cells": 6}, "refractive_index": {"mean": 2.109, "standard_error": 0.005, "cells": 4}, "static_dielectric_constant": {"mean": 20.886, "standard_error": 1.065, "cells": 4}, "tauc_gap_ev": {"mean": 5.377, "standard_error": 0.05, "cells": 4}, "mean_coordination": {"mean": 6.42, "standard_error": 0.046, "cells": 6}, "mean_bond_length_angstrom": {"mean": 2.104, "standard_error": 0.005, "cells": 6}, "formation_energy_ev_per_atom": {"mean": -3.718, "standard_error": 0.006, "cells": 6}, "reuss_lower_bound_on_youngs_modulus_gpa": 116.909, "neighbours": {"Hf": {"O": {"number": 6.446, "median_distance_angstrom": 2.104}}, "O": {"Hf": {"number": 2.965, "median_distance_angstrom": 2.104}, "Zr": {"number": 0.245, "median_distance_angstrom": 2.099}}, "Zr": {"O": {"number": 6.125, "median_distance_angstrom": 2.099}}}, "spectrum": {"note": "Near and below the gap it includes the defect states that so fast a quench leaves.", "photon_energy_ev": [4.4, 4.9, 5.4, 5.9, 6.4, 6.9, 7.4, 7.9, 8.4], "epsilon_2": [0.0, 0.0, 0.05, 0.36, 1.253, 2.654, 4.217, 5.278, 5.734]}, "notes_on_the_results": {"remarks": ["1 of the 6 melts showed Bragg peaks at first, and ended amorphous only when cooled again, faster.", "HSE06's highest filled and lowest empty levels at Γ, which may be a defect's, lie 5.29, 5.13, 5.33, 5.12 eV apart in the cells. It puts the six levels on each side of the gap 1.12 eV further apart, on average, than r²SCAN does.", "Tauc's line is fitted to the cells' mean r²SCAN spectrum of independent electrons, raised by that much, where α is 30,000 to 200,000 cm⁻¹. α first reaches 10,000 cm⁻¹ at 5.55 eV and 100,000 cm⁻¹ at 6.20 eV.", "The cells' own indices are 2.115, 2.094, 2.113, 2.112, and those cells' mean density is 9.184 g/cm³."]}, "run_times": ["melt and quench on the learned potential PET-MAD-S 1.6 (with VASP's single points, to correct its pressure), 6 runs (99 to 102 atoms): 4,511 to 11,096 s each on 4 vCPUs (AMD EPYC).", "r²SCAN+rVV10 relaxation in VASP, 6 runs (99 to 102 atoms): 331 to 805 s each on 16 vCPUs (AMD EPYC).", "r²SCAN response to a field in VASP, 4 runs (99 to 102 atoms): 1,334 to 2,239 s each on 16 vCPUs (AMD EPYC).", "r²SCAN+rVV10 force constants in VASP, 4 runs (99 to 102 atoms): 459 to 831 s each on 16 vCPUs (AMD EPYC).", "r²SCAN+rVV10 elastic constants in VASP, 6 runs (99 to 102 atoms): 819 to 1,478 s each on 16 vCPUs (AMD EPYC, Intel Xeon).", "HSE06 levels in VASP, 4 runs (99 to 102 atoms): 217 to 342 s each on 16 vCPUs (AMD EPYC, Intel Xeon).", "r²SCAN optical spectrum in VASP, 4 runs (99 to 102 atoms): 804 to 1,076 s each on 16 vCPUs (AMD EPYC, Intel Xeon)."]}